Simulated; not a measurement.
{"formula": "CaBi2IrO8", "space_group": "Cmmm", "property": "altermagnetism and spin splitting", "method": {"name": "r²SCAN", "program": "dft", "known_error": "Its classing of a given order agreed with a second analysis for all 137 antiferromagnets in our tests, so it is as sure as the calculated order and structure."}, "notes": ["These values belong to the calculated collinear order, which may well not be the real one, and another order would have others.", "In the calculated order, spins are opposed in all of the Ir–Ir pairs at 4.91 Å and in none at 6.80 Å. The real crystal's pattern can be another.", "The values leave out spin–orbit coupling.", "The remaining notes are on the crystal's structure and ground state.", "Without a U, r²SCAN can turn an insulating oxide or halide with moments into a metal.", "The magnetic orders were compared without spin–orbit coupling, which is strong on Ir, and can change which is lowest.", "r²SCAN can give a metal moments that are too large, or that the real one lacks, and can choose the wrong order."], "structure": {"cell": {"a": 6.872, "b": 7.02, "c": 6.799}, "sites": [["Ca", "2a", 0, 0, 0], ["Bi", "4l", 0, 0.5, 0.2518], ["Ir", "2d", 0, 0, 0.5], ["O", "4i", 0, 0.3179, 0], ["O", "4j", 0, 0.2759, 0.5], ["O", "8o", 0.1878, 0, 0.2841]], "relaxed_in": "r²SCAN", "starting_structure": "a calculated one from the Alexandria database"}, "values": {"is_altermagnet": false, "largest_spin_moment_within_a_sphere_μB": 0.71}, "ground_state": {"method": "r²SCAN", "program": "dft", "energy_above_hull_meV_per_atom": 82, "magnetic_order": "antiferromagnetic"}, "notes_on_the_results": {"notes": ["It isn't an altermagnet, since a translation takes one spin's atoms to the other's, which makes the two spins' bands the same at every k-point. None of the orders that were searched is one.", "The remaining notes are on the crystal's structure and ground state.", "The crystal's relaxation began in space group P2/m with 12 atoms in the primitive cell, and ended within 0.03 Å of the higher symmetry of space group Cmmm."]}}